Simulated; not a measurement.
{"formula": "Cu6Al5", "space_group": "Cmmm", "property": "electric field gradients and quadrupole couplings", "method": {"name": "r²SCAN", "program": "dft", "known_error": "In our tests on 74 crystals, 83 quadrupole couplings of various elements lay typically 10% from the measured ones, and within 25% four times in five, though small ones can be far off."}, "notes": ["The gradients are for atoms at rest. Vzz is the tensor's principal value of largest size. A coupling is the size of eQVzz/h, for the isotope's tabulated quadrupole moment Q (Stone, IAEA, INDC(NDS)-0833, 2021). A site's number counts its element's sites in the structure's order."], "caution": "Some of these results are doubtful; see the notes after them.", "structure": {"cell": {"a": 4.082, "b": 12.146, "c": 5.951}, "sites": [["Cu", "4k", 0, 0, 0.2689], ["Cu", "8n", 0, 0.3431, 0.2622], ["Al", "2b", 0.5, 0, 0], ["Al", "4i", 0, 0.1654, 0], ["Al", "4j", 0, 0.1694, 0.5]], "relaxed_in": "r²SCAN", "starting_structure": "a calculated one from the Alexandria database"}, "values": {"sites": {"Cu1": {"Vzz_1e21_V_per_m2": -1.28, "asymmetry": 0.59, "Vzz_axis": "along a", "isotope": "63Cu", "quadrupole_coupling_size_MHz": 6.83, "highest_NQR_line_MHz": 3.61}, "Cu2": {"Vzz_1e21_V_per_m2": -0.86, "asymmetry": 0.35, "Vzz_axis": "towards a neighbouring Al", "isotope": "63Cu", "quadrupole_coupling_size_MHz": 4.57, "highest_NQR_line_MHz": 2.33}, "Al1": {"Vzz_1e21_V_per_m2": -1.67, "asymmetry": 0.67, "isotope": "27Al", "quadrupole_coupling_size_MHz": 5.91, "highest_NQR_line_MHz": 1.65}, "Al2": {"Vzz_1e21_V_per_m2": 0.22, "asymmetry": 0.58, "isotope": "27Al", "quadrupole_coupling_size_MHz": 0.779, "highest_NQR_line_MHz": 0.221}, "Al3": {"Vzz_1e21_V_per_m2": 1.22, "asymmetry": 0.16, "isotope": "27Al", "quadrupole_coupling_size_MHz": 4.33, "highest_NQR_line_MHz": 1.29}}}, "ground_state": {"method": "r²SCAN", "program": "dft", "energy_above_hull_meV_per_atom": 86, "magnetic_order": "none"}, "notes_on_the_results": {"notes": ["At Cu1, a coarser mesh of k-points changes the gradient by 8%.", "By Löwdin's projections, Cu1's d orbitals hold 9.73 electrons, and dxy + dx²−y² − (dxz + dyz)/2 − dz² is −0.04, with z along the axis of Vzz; Cu2's d orbitals hold 9.73 electrons, and dxy + dx²−y² − (dxz + dyz)/2 − dz² is 0.00, with z along the axis of Vzz. These counts move charge from anions to cations, so they compare only between sites with like neighbours, and to about 0.03 electron. A positive imbalance makes Vzz more positive, but uneven p orbitals, which aren't counted, often outweigh it.", "At Al1, Al2 and Al3, a coarser mesh of k-points may change the gradient by up to a quarter, or by 0.04 × 10²¹ V/m² where it is small."]}, "run_times": {"this_property": ["r²SCAN single point with electric field gradients (11 atoms, 1,280 k-points): 13 s on 16 vCPUs (AMD EPYC).", "r²SCAN single point with electric field gradients (11 atoms, 576 k-points): 32 s on 4 vCPUs (Intel Xeon).", "r²SCAN single point (11 atoms, 576 k-points): 51 s on 4 vCPUs (Intel Xeon).", "Together these used 9.0 vCPU-minutes."]}}